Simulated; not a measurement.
{"material": "C2/m Nb₂Se(001) on Pm-3m YB₆(110)", "family": "joints between two conductors", "design": {"substrate": "YB6", "film": "Nb2Se", "fit": 1}, "method": "One abrupt interface between two stoichiometric slabs in vacuum, at 0 K, with the film strained to the substrate. Indices are on the axes of each space group's standard setting. Each crystal was relaxed beforehand in r²SCAN+rVV10 in VASP. The learned potential PET-MAD ranked its faces and endings, and with D3 chose the arrangement, and but for magnetic metals and some other magnets set the film's thinning and inner displacements and each slab's far face, which DFT holds as they are. r²SCAN+rVV10 in our DFT code (PAW, 480 eV, dipole correction) relaxed up to 6 Å on each side of the interface, and the same atoms of each slab alone, for up to three pairs of endings. The values are those of the pair with the highest work of separation less the cost of its two cuts, which is the potential's less what the bare slabs gain in DFT.", "check_against_measurements": {"summary": "The works were compared with published values for 30 pairs. The 6 pairs of solid elements, whose values rest on estimated surface energies, were 0.27 J/m² off (root mean square), but the 24 of a metal on a carbide, nitride or boride, mostly measured as liquid drops and then raised by 28% (the median by which the solid metals' calculated surface energies exceed their liquids' measured surface tensions), were 1.3 J/m² too high on average, and their differences hardly beat predicting none (1.15 against 1.26 J/m²). The work functions of 41 faces, nearly all of elements, were 0.31 eV off, and 0.11 eV too low on average. Works between other compounds, and the distance, are unchecked. About a fifth of the library was added after this comparison: most of its magnets, ordered alloys and semimetals, every crystal of over 24 atoms, and those with Pr, Nd or a noble gas.", "properties": {"work of separation": {"bar": "missed, with an error in a change of 1.18 J/m², against a bar of 0.45 and 1.44 for predicting no change", "least_change_taken_as_resolved": "1.45 J/m²"}, "contact potential": {"bar": "missed, with an error in a change of 0.41 eV, against a bar of 0.30 and 0.82 for predicting no change", "least_change_taken_as_resolved": "0.45 eV"}}}, "warnings": ["Nothing tests how far the two crystals would react in time, or whether this interface could be grown. Other faces, endings or oxygen contents can give very different values."], "substrate": {"formula": "YB6", "space_group": "Pm-3m", "lattice_lengths_A": [4.086, 4.086, 4.086], "face": "(110)", "cells_in_the_ending": 1, "outer_planes_before_relaxing": "B₂, B₂ at 1.1 Å, YB₂ at 2.0 Å, B₂ at 2.9 Å", "on_the_relaxed_bare_face": "each element's outermost atom lies at a depth of 0.0 Å for B and 1.6 Å for Y", "bare_work_function_eV": 5.51}, "film": {"formula": "Nb2Se", "space_group": "C2/m", "lattice_lengths_A": [13.995, 3.426, 9.312], "face": "(001)", "cells_in_the_ending": 1, "outer_planes_before_relaxing": "NbSe, Se at 0.6 Å, Nb₂ at 2.3 Å, Nb at 2.6 Å", "on_the_relaxed_bare_face": "each element's outermost atom lies at a depth of 0.0 Å for Se and 0.2 Å for Nb", "note": "The lattice lengths are the unstrained crystal's, and the bare levels the strained film's.", "bare_work_function_eV": 3.62}, "fit": "4 cells of Nb₂Se(001) on 4 of YB₆(110), with [110] along [1-11], in 94.4 Å² and 208 atoms; the film is strained by +2.6% and −4.0% in the plane and +0.9% along its normal", "values": {"work_of_separation_J_per_m2": 1.56, "shortest_distance_across_A": 2.1, "contact_potential_eV": -1.89}, "standard_errors": {}, "definitions": {"work_of_separation_J_per_m2": "The energy to part the interface into two relaxed slabs, with the film still strained.", "shortest_distance_across_A": "The shortest distance between an atom of the substrate and one of the film.", "contact_potential_eV": "The film's work function less the substrate's, on the bare faces that join."}, "search": ["the learned potential PET-MAD, with D3's dispersion, relaxed 32 placings of 2 pairs of endings, and has a work of separation of 1.53 J/m² for this one", "YB₆ ends, before relaxing and in one cell of its face, in B₂, B₂ at 1.1 Å, YB₂ at 2.0 Å, B₂ at 2.9 Å", "Nb₂Se ends, before relaxing and in one cell of its face, in NbSe, Se at 0.6 Å, Nb₂ at 2.3 Å, Nb at 2.6 Å"], "other_endings": ["in the same DFT with YB₆ ending in YB₂, B₂ at 0.9 Å, B₂ at 2.0 Å, YB₂ at 2.9 Å, which ranks 0.17 J/m² behind: contact potential +0.01 eV and work of separation 1.42 J/m², with a bare work function of 3.61 eV for YB₆ and Nb–B nearest across (its joined cell's furthest atom, of Nb, moved 0.59 Å)"], "bonding": "shortest distance across 2.10 Å (Se–B, the film's atom first); contacts within 1.17 times their covalent radii and 0.7 Å of both atoms' shortest: Se–B 3.2 per nm² at 2.10–2.29 Å, Nb–B 13.8 per nm² at 2.20–2.86 Å", "structure": {"cell_A": [[4.086, 5.778, 0.0], [-12.258, 5.778, 0.0], [0.0, 0.0, 43.2]], "symbols": "Y B B B B B B Y B B B B B B Y B B B B B B Y B B B B B B Y B B B B B B Y B B B B B B Y B B B B B B Y B B B B B B Y B B B B B B Y B B B B B B Y B B B B B B Y B B B B B B Y B B B B B B Y B B B B B B Y B B B B B B Y B B B B B B Nb Se Se Nb Nb Nb Nb Nb Nb Se Se Nb Nb Se Se Nb Nb Nb Nb Nb Nb Se Se Nb Nb Se Se Nb Nb Nb Nb Nb Nb Se Se Nb Nb Se Se Nb Nb Nb Nb Nb Nb Se Se Nb Nb Se Se Nb Nb Nb Nb Nb Nb Se Se Nb Nb Se Se Nb Nb Nb Nb Nb Nb Se Se Nb Nb Se Se Nb Nb Nb Nb Nb Nb Se Se Nb Nb Se Se Nb Nb Nb Nb Nb Nb Se Se Nb", "substrate_atoms": 112, "positions_from_the_learned_potential_A": [[-8.19, 5.79, 7.66], [-4.86, 8.66, 7.4], [-7.42, 8.66, 7.4], [-6.14, 7.75, 7.94], [-6.14, 9.58, 7.94], [-6.14, 6.67, 9.2], [-10.22, 4.89, 9.2], [-8.14, 8.66, 10.03], [-4.91, 5.78, 10.11], [-7.36, 5.78, 10.12], [-10.22, 4.9, 10.95], [-6.13, 6.65, 10.95], [-6.13, 9.54, 12.1], [-6.13, 7.8, 12.1], [-8.17, 5.84, 13.1], [-4.9, 8.67, 12.95], [-7.36, 8.67, 12.96], [-6.12, 7.81, 13.84], [-6.12, 9.54, 13.82], [-6.12, 6.68, 15.01], [-10.2, 4.92, 14.96], [-7.96, 8.72, 16.02], [-4.89, 5.8, 15.84], [-7.35, 5.8, 15.86], [-10.17, 4.92, 16.73], [-6.14, 6.62, 16.78], [-5.77, 9.41, 17.67], [-6.0, 7.86, 17.86], [-4.1, 5.79, 7.66], [-4.86, 2.89, 7.4], [-3.33, 8.66, 7.4], [-2.05, 7.75, 7.94], [-6.14, 3.8, 7.94], [-2.05, 6.67, 9.2], [-6.14, 4.89, 9.2], [-4.06, 8.66, 10.03], [-0.82, 5.78, 10.11], [-3.28, 5.78, 10.12], [-6.13, 4.9, 10.95], [-2.05, 6.65, 10.95], [-6.13, 3.76, 12.1], [-2.04, 7.8, 12.1], [-4.08, 5.79, 13.08], [-4.9, 2.9, 12.96], [-3.27, 8.67, 12.95], [-2.05, 7.81, 13.82], [-6.14, 3.78, 13.82], [-2.04, 6.65, 14.95], [-6.14, 4.94, 14.97], [-4.07, 8.63, 15.87], [-0.82, 5.81, 15.82], [-3.27, 5.78, 15.8], [-6.08, 4.92, 16.71], [-2.08, 6.65, 16.72], [-6.14, 3.68, 17.77], [-2.37, 7.91, 17.7], [-0.01, 0.01, 7.66], [-8.94, 8.66, 7.4], [0.75, 2.88, 7.4], [-10.23, 7.75, 7.94], [2.03, 3.8, 7.94], [-10.22, 6.67, 9.2], [2.03, 4.89, 9.2], [0.03, 2.88, 10.03], [-9.0, 5.78, 10.11], [-11.45, 5.78, 10.12], [2.04, 4.9, 10.95], [-10.22, 6.65, 10.95], [2.04, 3.76, 12.1], [-10.21, 7.8, 12.1], [-8.16, 11.52, 13.06], [-8.99, 8.67, 12.96], [0.81, 2.89, 12.95], [-10.22, 7.8, 13.81], [2.05, 3.75, 13.82], [-10.22, 6.64, 14.94], [2.05, 4.9, 14.95], [0.03, 2.92, 15.82], [-8.98, 5.81, 15.82], [-11.43, 5.75, 15.83], [2.05, 4.9, 16.71], [-10.22, 6.66, 16.69], [2.08, 3.69, 17.79], [-10.27, 7.98, 17.55], [-0.01, 5.79, 7.66], [-0.77, 2.89, 7.4], [-3.33, 2.88, 7.4], [-2.05, 1.97, 7.94], [-2.05, 3.8, 7.94], [2.03, 6.67, 9.2], [-2.05, 4.89, 9.2], [-4.06, 2.88, 10.03], [3.26, 5.78, 10.11], [0.81, 5.78, 10.12], [-2.05, 4.9, 10.95], [2.04, 6.65, 10.95], [-2.04, 3.76, 12.1], [-2.04, 2.02, 12.1], [0.01, 5.84, 13.05], [-0.81, 2.89, 12.95], [-3.27, 2.89, 12.96], [-2.04, 2.02, 13.83], [-2.03, 3.76, 13.81], [2.05, 6.63, 14.96], [-2.03, 4.93, 14.94], [-4.27, 2.86, 15.92], [3.28, 5.76, 15.81], [0.81, 5.76, 15.8], [-2.06, 4.94, 16.7], [2.03, 6.59, 16.72], [-2.03, 3.58, 17.44], [-2.09, 2.09, 17.69], [0.78, 6.84, 35.59], [1.52, 4.3, 35.8], [-0.98, 2.19, 35.4], [-0.26, 4.31, 33.74], [2.18, 5.83, 33.52], [-2.57, 2.89, 33.33], [1.3, 3.69, 31.4], [0.61, 6.48, 31.21], [-1.04, 2.17, 30.99], [-0.27, 4.38, 29.4], [-2.8, 2.29, 28.98], [2.02, 5.51, 28.8], [0.94, 7.17, 26.53], [1.68, 4.61, 26.35], [-0.85, 2.52, 25.94], [-0.09, 4.73, 24.34], [2.34, 6.21, 24.13], [-2.43, 3.22, 23.94], [1.44, 4.07, 21.94], [0.78, 6.81, 21.81], [-0.87, 2.55, 21.59], [-0.11, 4.86, 19.89], [-2.67, 2.59, 19.71], [2.25, 5.74, 19.11], [-2.28, 8.29, 35.59], [-1.55, 5.75, 35.8], [-4.04, 3.64, 35.4], [-3.32, 5.76, 33.74], [-0.89, 7.27, 33.52], [-5.63, 4.34, 33.33], [-1.76, 5.14, 31.4], [-2.45, 7.92, 31.21], [-4.1, 3.62, 30.99], [-3.34, 5.83, 29.4], [-5.87, 3.74, 28.98], [-1.04, 6.96, 28.8], [-2.13, 8.62, 26.53], [-1.39, 6.06, 26.35], [-3.92, 3.97, 25.94], [-3.16, 6.18, 24.34], [-0.72, 7.65, 24.13], [-5.49, 4.66, 23.95], [-1.59, 5.49, 21.96], [-2.28, 8.27, 21.77], [-3.94, 4.02, 21.67], [-3.21, 6.16, 19.99], [-5.74, 4.23, 19.74], [-1.0, 7.45, 19.39], [-5.35, 9.73, 35.59], [-4.61, 7.19, 35.8], [-7.11, 5.08, 35.4], [-6.39, 7.2, 33.74], [-3.95, 8.72, 33.52], [-8.7, 5.78, 33.33], [-4.83, 6.58, 31.4], [-5.52, 9.37, 31.21], [-7.17, 5.06, 30.99], [-6.4, 7.27, 29.4], [-8.93, 5.18, 28.98], [-4.11, 8.4, 28.8], [-5.19, 10.06, 26.53], [-4.45, 7.5, 26.35], [-6.98, 5.41, 25.94], [-6.22, 7.62, 24.34], [-3.78, 9.1, 24.13], [-8.56, 6.11, 23.95], [-4.64, 6.96, 22.01], [-5.36, 9.76, 21.78], [-7.04, 5.49, 21.64], [-6.23, 7.6, 20.07], [-8.75, 5.59, 19.6], [-3.98, 8.77, 19.24], [-8.41, 11.18, 35.59], [-7.68, 8.64, 35.8], [-10.17, 6.52, 35.4], [-9.45, 8.64, 33.74], [-7.02, 10.16, 33.52], [0.5, 1.45, 33.33], [-7.89, 8.02, 31.4], [-8.58, 10.81, 31.21], [-10.23, 6.5, 30.99], [-9.47, 8.72, 29.4], [0.26, 0.85, 28.98], [-7.17, 9.85, 28.8], [4.0, 5.73, 26.53], [-7.52, 8.94, 26.35], [-10.05, 6.86, 25.94], [-9.28, 9.07, 24.34], [-6.85, 10.54, 24.13], [0.64, 1.78, 23.93], [-7.71, 8.4, 22.05], [-8.43, 11.18, 21.81], [-10.08, 6.91, 21.61], [-9.26, 9.11, 20.08], [0.42, 1.14, 19.58], [-6.96, 10.14, 19.4]], "relaxed_positions_A": [[-8.19, 5.79, 7.66], [-4.86, 8.66, 7.4], [-7.42, 8.66, 7.4], [-6.14, 7.75, 7.94], [-6.14, 9.58, 7.94], [-6.14, 6.67, 9.2], [-10.22, 4.89, 9.2], [-8.14, 8.66, 10.03], [-4.91, 5.78, 10.11], [-7.36, 5.78, 10.12], [-10.22, 4.9, 10.95], [-6.13, 6.65, 10.95], [-6.13, 9.54, 12.1], [-6.13, 7.8, 12.1], [-8.2, 5.81, 12.89], [-4.9, 8.67, 12.96], [-7.35, 8.67, 12.97], [-6.12, 7.82, 13.85], [-6.11, 9.55, 13.84], [-6.1, 6.7, 15.03], [-10.17, 4.94, 14.99], [-7.94, 8.68, 16.28], [-4.88, 5.81, 15.87], [-7.33, 5.87, 15.92], [-10.16, 5.0, 16.76], [-6.06, 6.67, 16.84], [-5.74, 9.5, 17.73], [-5.77, 7.94, 17.89], [-4.1, 5.79, 7.66], [-4.86, 2.89, 7.4], [-3.33, 8.66, 7.4], [-2.05, 7.75, 7.94], [-6.14, 3.8, 7.94], [-2.05, 6.67, 9.2], [-6.14, 4.89, 9.2], [-4.06, 8.66, 10.03], [-0.82, 5.78, 10.11], [-3.28, 5.78, 10.12], [-6.13, 4.9, 10.95], [-2.05, 6.65, 10.95], [-6.13, 3.76, 12.1], [-2.04, 7.8, 12.1], [-4.09, 5.78, 12.87], [-4.9, 2.9, 12.97], [-3.27, 8.66, 12.98], [-2.03, 7.78, 13.85], [-6.14, 3.78, 13.85], [-2.02, 6.58, 15.0], [-6.14, 4.97, 15.0], [-3.93, 8.57, 15.94], [-0.83, 5.67, 15.89], [-3.27, 5.77, 15.88], [-6.1, 4.95, 16.74], [-2.02, 6.6, 16.77], [-6.09, 3.69, 17.77], [-2.03, 7.9, 17.73], [-0.01, 0.01, 7.66], [-8.94, 8.66, 7.4], [0.75, 2.88, 7.4], [-10.23, 7.75, 7.94], [2.03, 3.8, 7.94], [-10.22, 6.67, 9.2], [2.03, 4.89, 9.2], [0.03, 2.88, 10.03], [-9.0, 5.78, 10.11], [-11.45, 5.78, 10.12], [2.04, 4.9, 10.95], [-10.22, 6.65, 10.95], [2.04, 3.76, 12.1], [-10.21, 7.8, 12.1], [-8.16, 11.55, 12.86], [-8.98, 8.66, 12.95], [0.81, 2.89, 12.96], [-10.22, 7.8, 13.81], [2.07, 3.73, 13.82], [-10.22, 6.66, 14.95], [2.08, 4.88, 14.95], [-0.18, 2.86, 15.99], [-8.97, 5.87, 15.86], [-11.43, 5.79, 15.84], [2.06, 4.89, 16.69], [-10.23, 6.73, 16.7], [2.05, 3.75, 17.86], [-10.35, 8.04, 17.62], [-0.01, 5.79, 7.66], [-0.77, 2.89, 7.4], [-3.33, 2.88, 7.4], [-2.05, 1.97, 7.94], [-2.05, 3.8, 7.94], [2.03, 6.67, 9.2], [-2.05, 4.89, 9.2], [-4.06, 2.88, 10.03], [3.26, 5.78, 10.11], [0.81, 5.78, 10.12], [-2.05, 4.9, 10.95], [2.04, 6.65, 10.95], [-2.04, 3.76, 12.1], [-2.04, 2.02, 12.1], [0.01, 5.74, 12.88], [-0.82, 2.89, 12.97], [-3.28, 2.88, 12.95], [-2.06, 2.0, 13.82], [-2.07, 3.73, 13.84], [2.02, 6.6, 14.94], [-2.08, 4.85, 15.03], [-4.18, 2.97, 15.89], [3.28, 5.78, 15.81], [0.8, 5.67, 15.77], [-2.11, 4.86, 16.82], [1.96, 6.62, 16.66], [-2.26, 3.56, 17.86], [-2.33, 1.98, 17.78], [1.05, 7.18, 35.65], [1.79, 4.64, 35.86], [-0.71, 2.52, 35.47], [0.02, 4.64, 33.8], [2.45, 6.16, 33.58], [-2.3, 3.22, 33.4], [1.57, 4.02, 31.46], [0.89, 6.81, 31.27], [-0.77, 2.5, 31.06], [-0.0, 4.72, 29.46], [-2.53, 2.63, 29.04], [2.3, 5.85, 28.87], [1.21, 7.5, 26.59], [1.95, 4.94, 26.41], [-0.58, 2.86, 26.0], [0.18, 5.07, 24.4], [2.62, 6.54, 24.19], [-2.16, 3.55, 24.0], [1.74, 4.41, 22.06], [1.11, 7.21, 21.81], [-0.51, 2.87, 21.7], [0.25, 5.23, 19.99], [-2.3, 3.47, 19.96], [2.41, 5.84, 18.92], [-2.01, 8.62, 35.65], [-1.28, 6.08, 35.86], [-3.77, 3.97, 35.47], [-3.05, 6.09, 33.8], [-0.62, 7.61, 33.58], [-5.36, 4.67, 33.4], [-1.49, 5.47, 31.46], [-2.18, 8.26, 31.27], [-3.83, 3.95, 31.06], [-3.07, 6.16, 29.46], [-5.59, 4.07, 29.04], [-0.77, 7.29, 28.87], [-1.85, 8.95, 26.59], [-1.11, 6.39, 26.41], [-3.64, 4.3, 26.0], [-2.88, 6.51, 24.4], [-0.45, 7.98, 24.19], [-5.23, 5.0, 24.03], [-1.3, 5.88, 22.0], [-1.98, 8.63, 21.86], [-3.73, 4.41, 21.81], [-2.82, 6.7, 19.96], [-5.51, 4.43, 19.73], [-0.29, 7.74, 19.28], [-5.08, 10.06, 35.65], [-4.34, 7.52, 35.86], [-6.83, 5.41, 35.47], [-6.11, 7.53, 33.8], [-3.68, 9.05, 33.58], [-8.43, 6.11, 33.4], [-4.56, 6.91, 31.46], [-5.24, 9.7, 31.27], [-6.89, 5.39, 31.06], [-6.13, 7.61, 29.46], [-8.66, 5.52, 29.04], [-3.83, 8.74, 28.87], [-4.92, 10.39, 26.59], [-4.18, 7.83, 26.41], [-6.71, 5.75, 26.0], [-5.95, 7.95, 24.4], [-3.51, 9.43, 24.19], [-8.3, 6.43, 24.01], [-4.32, 7.28, 22.07], [-5.09, 10.05, 21.87], [-6.78, 5.76, 21.7], [-6.0, 7.81, 20.16], [-8.53, 5.86, 19.67], [-3.86, 9.08, 19.33], [-8.14, 11.51, 35.65], [-7.41, 8.97, 35.86], [-9.9, 6.86, 35.47], [-9.18, 8.98, 33.8], [-6.75, 10.5, 33.58], [0.77, 1.78, 33.4], [-7.62, 8.36, 31.46], [-8.31, 11.14, 31.27], [-9.96, 6.84, 31.06], [-9.19, 9.05, 29.46], [0.53, 1.18, 29.04], [-6.9, 10.18, 28.87], [4.28, 6.06, 26.59], [-7.24, 9.28, 26.41], [-9.77, 7.19, 26.0], [-9.01, 9.4, 24.4], [-6.58, 10.87, 24.19], [0.91, 2.1, 24.01], [-7.43, 8.71, 22.16], [-8.18, 11.49, 21.88], [-9.83, 7.2, 21.64], [-9.0, 9.31, 20.16], [0.54, 1.37, 19.59], [-6.73, 10.4, 19.48]], "largest_force_eV_per_A": 0.065}, "run_times": ["structure search with the learned potential PET-MAD and D3 (208 atoms): 443 s on 16 vCPUs (Intel Xeon).", "r²SCAN+rVV10 relaxation of a slab in our DFT code, 6 runs (96 to 208 atoms): 113 to 1,670 s each on 16 vCPUs (AMD EPYC, Intel Xeon).", "r²SCAN+rVV10 single point of a slab in our DFT code, 2 runs (208 atoms): 322 to 358 s each on 60 vCPUs (AMD EPYC, Intel Xeon).", "r²SCAN+rVV10 single point of a slab in our DFT code, 3 runs (96 to 112 atoms): 68 to 131 s each on 16 vCPUs (AMD EPYC)."]}